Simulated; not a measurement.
{"formula": "Ag7MgF12", "space_group": "R-3", "property": "magnetic ordering temperature, exchange couplings and magnons", "method": {"name": "r²SCAN linear response, with a classical Monte Carlo", "program": "The DFT code and UppASD 6.0.2"}, "notes": ["These values belong to the calculated collinear order, which may well not be the real one, and another order would have others.", "The spins are turned slightly, with all the electrons free to relax, and the energy is mapped on E = −Σ J e·e over pairs of unit vectors, so a positive J favours parallel spins.", "The model leaves out anisotropy, which can hold a collinear order against a small gain.", "The Curie–Weiss temperature is much rougher than an ordering temperature, and can have the wrong sign where couplings compete.", "A coupling's neighbours are the number of such pairs that an atom of its first site has, on average.", "An element's sites are numbered as they come in the structure.", "The remaining notes are on the crystal's structure and ground state.", "Without a U, r²SCAN can turn an insulating oxide or halide with moments into a metal.", "r²SCAN can give a metal moments that are too large, or that the real one lacks, and can choose the wrong order."], "caution": "Some of these results are doubtful; see the notes after them.", "values": {"curie_temperature_K": null, "mean_field_temperature_K": null, "curie_weiss_temperature_K": 149, "model_keeps_the_order": false, "magnon_bandwidth_meV": null, "mean_spins_with_what_they_induce_μB": {"Ag2": 0.5}, "chief_couplings": [{"pair": "Ag2–Ag2", "distance_Å": 3.36, "neighbours": 2, "J_meV": 0.01}, {"pair": "Ag2–Ag2", "distance_Å": 3.43, "neighbours": 1, "J_meV": 14.4}, {"pair": "Ag2–Ag2", "distance_Å": 4.29, "neighbours": 2, "J_meV": 20.3}, {"pair": "Ag2–Ag2", "distance_Å": 4.73, "neighbours": 1, "J_meV": -0.9}, {"pair": "Ag2–Ag2", "distance_Å": 5.48, "neighbours": 2, "J_meV": -5.9}, {"pair": "Ag2–Ag2", "distance_Å": 5.82, "neighbours": 2, "J_meV": 0.44}, {"pair": "Ag2–Ag2", "distance_Å": 6.96, "neighbours": 2, "J_meV": -2.6}, {"pair": "Ag2–Ag2", "distance_Å": 8.89, "neighbours": 1, "J_meV": 1.1}]}, "structure": {"cell": {"a": 15.442, "c": 5.908}, "sites": [["Ag", "3a", 0, 0, 0], ["Ag", "18f", 0.0766, 0.2457, 0.5075], ["Mg", "3b", 0, 0, 0.5], ["F", "18f", 0.0466, 0.6032, 0.0177], ["F", "18f", 0.0463, 0.9265, 0.6949]], "relaxed_in": "r²SCAN", "starting_structure": "a calculated one from the Alexandria database"}, "ground_state": {"method": "r²SCAN", "program": "dft", "energy_above_hull_meV_per_atom": 103, "magnetic_order": "ferromagnetic", "kind_of_order_is_decided_in_this_method": false}, "notes_on_the_results": {"notes": ["An oxide or a halide without a gap is often a false metal, whose couplings can be far from the real crystal's.", "In this calculation it is a metal. The moments on Ag1 (0.12 μB) and F1 (0.13 μB) count as induced, and not as spins. Induced moments are by Hirshfeld's partitioning. Divalent silver is like divalent copper, for which KCuF₃ came out over four times too warm, and it has hardly been tested here.", "All of one atom's couplings add up to: Ag2 +38.4 meV. The model fades them out between 12 and 24 Å, and each sum is of the faded ones, though the chief couplings are given whole.", "Cooled in UppASD, the model ends in a spiral with a period of about 14 Å, 1.2 meV per spin below this order. That gain is 6.1% of the cooled state's energy. In that state the Ag2–Ag2 pairs at 4.29 Å that are parallel in this order have a mean cosine of +0.64, and the Ag2–Ag2 pairs at 5.48 Å that are parallel in this order have a mean cosine of −0.17.", "In a classical Monte Carlo (UppASD) the cooled state orders at 37 K, against 158 K in mean field. Since that state isn't the collinear order that was calculated, neither of its temperatures is given as a value. Couplings from small turns may not hold so far from the calculated order, so they suggest only that turning some spins would lower it. Moments this small change their size as they turn, which the model leaves out, so the temperatures may be wrong by a factor of two or more.", "The response is on a k-mesh of 250 points, with a smearing of 0.1 eV.", "A metal's distant couplings converge slowly. In our test on 142 metals of up to 16 atoms, by the force theorem, a k-mesh 1.5 times as fine, with the couplings faded out by 36 Å, changed the mean-field temperature by a median 1%. It changed those stiffnesses and magnon speeds that we would give as values by a median 3%, and one in ten by over 14%, and it reversed the order's stability against small turns in 9 of the metals.", "The remaining notes are on the crystal's structure and ground state.", "The magnetic order is undecided, since the lowest states are too close to rank with confidence.", "The ground state's Fermi level lies about 0.6 eV below a gap of about 1.5 eV, with 3 holes between them for every 20 atoms."]}, "run_times": {"this_property": ["r²SCAN single point (20 atoms, 54 k-points, spin-polarised, light settings): 7 s on 16 vCPUs (AMD EPYC).", "r²SCAN single point with exchange couplings (20 atoms, 250 k-points, spin-polarised): 5.0 min on 16 vCPUs (Intel Xeon).", "UppASD, classical Heisenberg Monte Carlo temperature scan with the model's ground state (6 spins and 2,619 couplings per cell, supercells of some thousands of spins): 5.0 min on 2 vCPUs (AMD EPYC).", "Together these used 91 vCPU-minutes."]}}